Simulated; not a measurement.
{"formula": "Sc3TlC", "space_group": "Pm-3m", "property": "orbital make-up of the electronic states", "method": {"name": "r²SCAN, with Löwdin's projections of the states", "program": "our DFT code", "known_error": "In our tests on 61 crystals, our DFT code and VASP agreed within 0.05 eV on a centre and 1 point on a share nine times in ten, but another choice of orbitals often changes a share by 10 to 60% of itself, and typically moves a centre by 0.1 eV, or by 0.3 for an early metal's d and 0.7 for a metal's p."}, "notes": ["Our DFT code projects the states on free atoms' orbitals, made orthogonal by Löwdin's method, and our own script averages over energy, so counts and shares are approximate.", "A shell's centre is the mean energy of the middle 80% of its filled states, over all its element's atoms, and its marks are the means around their 10% and 90% points. Its count includes its share of the bonds, so a formally empty shell has one too.", "Energies are from the Fermi level, and states are counted down to −17 eV. A shell may have gaps between its marks, so its centre is a mean and needn't be a level. Weight in a distant band can pull a mark far out, and the centre too.", "Densities of states are of both spins, and are converged to about 5%, except beside narrow peaks and in dips. Those at the Fermi level are averaged over about 0.1 eV, so beside a steep edge they take in its tail.", "The rest of the states lies in shells that aren't named, such as most elements' outer s, or in no orbital, as between the atoms. Most metals' empty p shells aren't projected on, so their neighbours' counts and shares take in part of that weight.", "The d shell of Sc is wide enough to take in part of the neighbours' states, so its weight in the filled states and at the Fermi level can be too high.", "These states are calculated without spin–orbit coupling, which would split Tl 6p."], "caution": "The crystal's structure or ground state is in some doubt; see the notes after the results.", "values": {"filled_shells": {"Sc 3d": {"electrons_per_atom": 1.7, "centre_eV": -2.02, "lower_mark_eV": null, "upper_mark_eV": -0.6}, "Tl 6s": {"electrons_per_atom": 1.4, "centre_eV": -7.03, "lower_mark_eV": -7.5, "upper_mark_eV": -5.5}, "Tl 6p": {"electrons_per_atom": 2.9, "centre_eV": -1.61, "lower_mark_eV": -3.6, "upper_mark_eV": -0.7}, "C 2p": {"electrons_per_atom": 3.5, "centre_eV": -2.54, "lower_mark_eV": -3.8, "upper_mark_eV": -1.5}}, "states_at_the_fermi_level_per_eV_per_atom": 0.058, "mean_states_per_eV_per_atom_in_ranges_from_the_fermi_level": {"−1.5 to 0 eV": 0.57, "−0.3 to 0 eV": 0.087, "0 to 0.3 eV": 0.17, "0 to 1.5 eV": 0.49}, "shares_at_the_fermi_level_percent": {"Sc 3d": 92, "Tl 6p": 3, "C 2p": 1, "the rest": 4}, "states_at_the_fermi_level_per_eV_per_atom_of_its_element": {"Sc 3d": 0.088, "Tl 6s": 0.0, "Tl 6p": 0.008, "C 2p": 0.002}}, "structure": {"cell": {"a": 4.536}, "sites": [["Sc", "3c", 0, 0.5, 0.5], ["Tl", "1a", 0, 0, 0], ["C", "1b", 0.5, 0.5, 0.5]], "relaxed_in": "r²SCAN", "starting_structure": "a calculated one from the Materials Project"}, "ground_state": {"method": "r²SCAN", "program": "our DFT code", "energy_above_hull_meV_per_atom": 0, "magnetic_order": "none"}, "notes_on_the_results": {"notes": ["Part of Sc 3d lies far down, among the s bands, which pull its lower mark down to −6.8 eV, so that isn't given as a value.", "Within 1.5 eV of the Fermi level the density of states, per eV and atom and averaged over about 0.1 eV, is highest (1.21) at −0.80 eV. It stays above half of that from −1.93 to −0.63 eV. Within 1.5 eV of the Fermi level it is lowest (0.046) at −0.05 eV.", "The remaining notes are on the crystal's structure and ground state.", "The ground state's bands, in r²SCAN, touch or overlap only slightly, and that functional can close a real gap."]}, "run_times": {"this_property": ["Our DFT code, r²SCAN single point with density of states (5 atoms, 8×8×8 k-mesh, 15×15×15 k-mesh for the density of states): 7 s on 4 vCPUs (AMD EPYC)."]}}